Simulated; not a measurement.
{"formula": "YbHfRh2", "space_group": "P4/mmm", "property": "optical response and colour of a metal", "method": {"name": "r²SCAN", "program": "dft", "known_error": "In our tests on 21 metals, its reflectance near 633 nm missed the measured one by 4 percentage points in the median, but by 19 to 28 in copper, TiN and AuAl₂, and in an earlier test by 38 in VN."}, "notes": ["The spectrum is that of independent particles, without local fields or spin–orbit coupling. The free electrons' damping isn't calculated, but taken as 0.1 eV. The transitions between bands are smeared by 0.1 eV, and their lifetimes, which would smooth peaks and dips, are left out.", "A reflectance is a flat surface's at normal incidence, and the colour is that of its mirror reflection in daylight. They and ε are means over polarisations. The film is free-standing and has that mean ε, and the sunlight is AM1.5G. The sphere is far smaller than the wavelength, and a value for a range is a mean over photon energy. The dip is the lowest clear local minimum from 390 to 750 nm, and its place is only rough.", "These are the figures of the magnetic order that is given, and can change much with that order. The plasma energy and colour can be far off if the moments are false. Correlation, which makes the electrons of a narrow f band heavier, is left out, so the real plasma energies are probably lower. r²SCAN misplaces the f levels of Yb, so the transitions from or to them are unreliable.", "The lowest plasmon is taken as the first energy at which ε₁ rises through zero with an ε₂ under 2, or under 5 if that zero is sharp. The strongest peak of energy loss can lie far higher. Over 8 eV ε₁ often grazes zero, so the plasmon can be many eV wide, and another zero could have counted. Its energy hasn't been tested against measurement.", "The remaining notes are on the crystal's structure and ground state.", "r²SCAN binds trivalent Yb too weakly, by about 0.6 eV for each Yb atom beyond its usual error, and divalent YbCl₂ by 0.4, in our tests against measurement. It also puts Yb's filled 4f levels too high, which narrows the gap of a compound of divalent Yb or closes it."], "caution": "The crystal's structure or ground state is in some doubt; see the notes after the results.", "values": {"unscreened_plasma_energy_of_free_electrons_eV": 3.94, "least_unscreened_plasma_energy_over_polarisations_eV": 3.73, "polarisation_of_plasmon_and_onset": "along c", "lowest_plasmon_eV": 11.94, "interband_onset_eV": null, "reflectance_percent": {"450 nm": 36, "550 nm": 47, "633 nm": 53, "650 nm": 54}, "permittivity_at_633_nm": {"ε1": -3.4, "ε2": 13}, "dip_in_reflectance": {"wavelength_nm": 420, "reflectance_percent": 35}, "interband_ε2": {"0.5 eV": 86, "0.75 eV": 55, "1 eV": 33, "1.25 eV": 24, "1.5 eV": 18, "2 eV": 13, "3 eV": 9.0, "5 eV": 11}, "plasmonic_quality_−ε1/ε2_at_633_nm": 0.26, "colour_CIELAB": {"L*": 74, "a*": 1, "b*": 12, "C*": 12}, "sunlight_absorbed_by_an_opaque_piece_percent": 41, "daylight_through_a_10_nm_film_percent": 36, "width_of_hyperbolic_range_eV": 0.0, "absorption_of_a_small_sphere_in_water_um2_per_um3": {"400 to 700 nm": 21, "700 to 1350 nm": 6.2}, "mean_interband_ε2_from_800_to_2500_nm": 40}, "structure": {"cell": {"a": 3.246, "c": 6.939}, "sites": [["Yb", "1a", 0, 0, 0], ["Hf", "1b", 0, 0, 0.5], ["Rh", "2h", 0.5, 0.5, 0.2795]], "relaxed_in": "r²SCAN", "starting_structure": "a guess, made by putting other elements into another crystal's structure, and relaxing or resizing it with learned potentials"}, "ground_state": {"method": "r²SCAN", "program": "dft", "energy_above_hull_meV_per_atom": 0, "magnetic_order": "ferromagnetic", "kind_of_order_is_decided_in_this_method": false}, "notes_on_the_results": {"notes": ["The free electrons' plasma energy is 3.94 eV (3.7 across c and 4.3 along c). The plasmon is given for light polarised along c, where the crystal conducts best. That polarisation's ε₁ first rises through zero at 2.71 eV, but with an ε₂ of 8.4 that is too damped to count as a plasmon. The lowest zero that is sharp, or has little loss, is the plasmon at 11.94 eV.", "Up to 8 eV, the mean ε₂ of the transitions between bands has a local peak of 13 at 4.4 eV. For light polarised along c, the ε₂ of the transitions between bands is already over 1 at 0.3 eV, the lowest energy that is looked at, so no onset is given. A clear window, in which it stays under 1 just above the plasmon, is looked for only where the plasmon lies under 5 eV.", "Between 0.5 and 5 eV, a small sphere of it in water absorbs with its most prominent peak at 2.68 eV, where its cross-section for each volume is 26 μm² per μm³ and ε is −0.28 + 8.7i for the polarisation that absorbs most. By 5 eV that cross-section has risen further, to 44. The sphere's plasmon needs ε₁ near −3.5 and a small ε₂.", "From 4.70 eV to 5.23 eV, ε₁ is negative for one polarisation and positive for another, and that is the widest of several such stretches. But to count as hyperbolic it has to be larger in size than ε₂ in both, and no such range is 0.05 eV wide. Within that stretch it comes nearest at 4.96 eV, where ε is −2.9 + 11i across c and 3.2 + 12i along c.", "The remaining notes are on the crystal's structure and ground state.", "The magnetic order is undecided, since the lowest states are too close to rank with confidence. DFT often gives a metal weak moments that the real one lacks, so this one's may not be real.", "Spin–orbit coupling takes the ground state's density of states at the Fermi level from 1.29 to 1.67 per eV per atom. So large a change may come from a sharp peak, and is then unreliable.", "Spin–orbit coupling takes the ground state's largest spin moment from 0.35 to 0.22 μB."]}, "run_times": {"this_property": ["r²SCAN single point with independent-particle optics (4 atoms, 2,800 k-points, 43 empty bands, k·p interpolation between the k-points, spin-polarised): 43 min on 4 vCPUs (AMD EPYC)."]}}